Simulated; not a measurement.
{"formula": "Rb4AgBr5", "space_group": "I4", "property": "spin–orbit splittings at the band edges", "method": {"name": "r²SCAN with spin–orbit coupling", "program": "dft", "known_error": "In our tests on 11 semiconductors with no atom heavier than tellurium, r²SCAN's split-off energies were typically 5% under the measured ones (in Carrier and Wei, arXiv:cond-mat/0403409), while its gaps are usually too narrow, and its spin splittings have had only one test against measurement (Sakano et al., arXiv:1205.3005)."}, "notes": ["The bands, and so the gap, were made self-consistent with spin–orbit coupling, with no atom moved.", "Coordinates of k are in the reciprocal axes of the conventional cell.", "The remaining notes are on the crystal's structure and ground state.", "r²SCAN+rVV10 puts Cu's and Ag's filled d levels too high, so such a compound's gap is typically 1 to 2 eV too narrow, and can close."], "values": {"r²SCAN_gap_without_the_coupling_eV": 3.41, "r²SCAN_gap_with_the_coupling_eV": 3.38, "valence_top_at": "near k = (0.42, 0.42, 0.5)", "conduction_bottom_at": "Γ", "valence_spin_splitting_meV": 2, "conduction_spin_splitting_meV": 0, "conduction_spin_splitting_coefficient_α_eV_Å": "under 0.05"}, "structure": {"cell": {"a": 10.385, "c": 6.763}, "sites": [["Rb", "8c", 0.0904, 0.3004, 0], ["Ag", "2a", 0, 0, 0.4443], ["Br", "2a", 0, 0, 0.0336], ["Br", "8c", 0.0901, 0.2671, 0.5015]], "relaxed_in": "r²SCAN+rVV10", "starting_structure": "a calculated one from the Alexandria database"}, "ground_state": {"method": "r²SCAN+rVV10", "program": "dft", "energy_above_hull_meV_per_atom": 54, "magnetic_order": "none"}, "notes_on_the_results": {"notes": ["Without the coupling, neither edge is a threefold level that lies clear of the other bands, so no split-off energy is given.", "Spins at the valence edge: the band's two branches lie 1.6 meV apart. The edge is a valley away from the k-points at which time reversal makes them meet, so it has no linear coefficient.", "Spins at the conduction edge: the band's two branches lie within 1 meV of each other. Near Γ they have no splitting that is linear in k, or one with a coefficient under 0.05 eV Å. The fit gives about 0.010, which is too small to be resolved here."]}, "run_times": {"this_property": ["r²SCAN single point, 2 runs (10 atoms): 14 s (108 k-points) and 19 s (32 k-points) on 4 vCPUs (Intel Xeon).", "r²SCAN single point with band energies, 2 runs (10 atoms, 32 k-points): 21 s (bands at 29 k-points) and 28 s (bands at 37 k-points) on 4 vCPUs (Intel Xeon).", "r²SCAN+SOC single point with band energies (10 atoms, 32 k-points, with a search for the band edges over many further k-points): 15 s on 16 vCPUs (AMD EPYC).", "Together these used 9.5 vCPU-minutes."]}}